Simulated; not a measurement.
{"film": "organosilicate glass (SiCOH) with one methyl group to three Si", "gas": "NH₃", "method": "Plane-wave PAW DFT in VASP 6.6.1, at Γ, in fixed periodic cells with one neutral molecule or atom of the gas. The learned potential PET-MAD-S 1.6, with D3, proposed the sites and paths, and chose the optimiser's steps. Any structure here was then relaxed on r²SCAN+rVV10's own forces, with a cutoff of 400 eV and VASP's standard PAW datasets for most non-metals. Those settings also gave the vibrations, and leave multiple bonds such as N₂'s about 1% too long. Energies are single points at those structures, with more accurate datasets and a cutoff of 600 eV, in r²SCAN+rVV10, rev-vdW-DF2, PBE0-D3(BJ) and r²SCAN. The last lacks long-range dispersion, and any of them may prefer another site or path than the first's. Spin is assumed to be absent. Energies have no zero-point or thermal term, unless they say so.", "cells": "The film is modelled by 5 periodic cells, with no surface, which were chosen from 12 for a low energy and a wide gap. Each was built from chosen groups, with no dangling bond, by Wooten, Winer and Weaire's bond switching on our own rough springs, at a chosen 1.72 g/cm³, so its chemistry is assumed, and a deposited film has more defects. The learned potential PET-MAD-S 1.6 then relaxed each, with or without a brief anneal, and kept whichever of 60 or more local disturbances lowered it, and r²SCAN+rVV10 relaxed it to zero stress. This case tried 5 of them, with their atoms relaxed again in VASP.", "check_against_measurements": "This case has no verdict of its own. r²SCAN+rVV10's medians, with zero-point energy, were compared with measurements by marks that were set beforehand. Plain, melt-quenched amorphous SiO₂ passes, against silica glass. For He, Ne, H₂, O₂, Ar and N₂ the barriers to diffusion are off by 0.11 eV (14%) on average, and the permeabilities, at 200 to 1,000 °C, by a factor of 5. With Kr too, the permeabilities' activation energies are off by 0.16 eV (19%). Ar's barriers are too high, and O₂'s and N₂'s too low. SiO₂ of ordinary density that was built by bond switching is too open: its permeabilities are about 30 times too high, and their activation energies just miss their mark of 25%. A looser set of four barriers to diffusion, whose real films may differ from these cells, is off by 44%, and misses its mark of 35%. He's in amorphous ZrSiO₄ is within 1%, and water's is too low by under 10% in SiO₂ and by about a quarter in porous SiCOH, but H₂'s in hydrogenated carbon is six times too high. Against membranes that probably have pores or defects, with no mark, the activation energies of He and H₂ in SiC:H are six to eight times too high, and in the most methylated SiCOH, He's is about 20% too high and CO₂'s a third of the measured one. So a deposited film may pass a gas far more easily than these cells do.", "known_errors": "These are of the barrier to permeation in r²SCAN+rVV10, with percentages of the values' mean size. A case's cells scatter by 0.42 eV (37%) on average, as a standard deviation, so a median of five is itself rough. In cells of 22 films, nearly all of light elements, eight k-points or single points in a second code (our DFT code) each moved it by under 0.01 eV (under 1%) on average. Relaxing at the final settings moved it by 0.02 eV (1%), mostly through one cell that fell by a fifth. In the learned potential, eight copies of the cell with one molecule lowered it by 0.04 eV (3%) on average, and by up to 0.12 eV, in the 20 that converged. A harder search from another seed gave the same value, to 0.03 eV, in 24 of 28 cells, a lower one in two, a higher one in one, and no path in one. ", "film_alone": {"atoms_in_a_cell": {"Si": 30, "C": 10, "O": 55, "H": 30}, "density_g_per_cm3": 1.81, "median_gap_at_Γ_eV": {"r²SCAN+rVV10": 6.2, "rev-vdW-DF2": 5.37, "PBE0-D3(BJ)": 8.0, "r²SCAN": 6.34}}, "definitions": "A cell's path is the lowest that was found on which the gas can go on without end, in any one direction, through the periodic film. A window is a narrow place between two voids, and a top is a maximum of the energy along a path. The barrier to permeation is the highest top's energy minus the free gas's, and is negative where the whole path lies below that. The barrier to diffusion is that top's energy minus the cell's lowest site's, for a gas that has come to equilibrium among the sites. The gas has to stay whole, with no new covalent bond, though it may bind to a metal's ion, and H₂O, NH₃, HF and H₂ to any cation. Nothing here includes pinholes, cracks, grain boundaries, pores wider than a cell or transport after a reaction, any of which can carry far more in a real film. The potential searched the windows, dropping any hop in which the gas reacts, and it alone shows that a path joins up. DFT converged those of its tops that could be the highest, and their rivals, and then relaxed to both sides of the highest. A ring is a loop of the film's bonds at that top. The gas is followed in straight lines from the top to the minima on both sides, and may cross the smallest ring well before or after the top, which counts only if that ring is still whole. A larger ring is also named if one was found around the gas at the top. A top's lowest vibration is taken for the one along the path, and is left out. The gas's vibrations are harmonic, with the film held. One whose force constant is negative or under 0.05 eV/Å² is listed as soft, and is raised to that wherever it's used. The film's strain energy is that of its atoms as they stand, with the gas taken away, minus the relaxed film's. Two of the film's atoms count as bonded up to 0.33 Å beyond their covalent radii's sum, but not a metal to a metal, Si or Ge, nor two cations that only share an edge. A bond is listed as broken or made only if their distance also changes by more than 0.5 Å.", "cells_with_a_value": 5, "doubts": ["Some of these results are doubtful; see the notes after them."], "median_barrier_to_permeation_eV": {"r²SCAN+rVV10": 0.23, "rev-vdW-DF2": 0.36, "PBE0-D3(BJ)": 0.32, "r²SCAN": 0.46}, "methods_with_dispersion_agree_on_that": {"on_the_sign": true, "spread_eV": 0.13, "as_a_percent_of_r²SCAN+rVV10's": 57}, "median_barrier_to_diffusion_eV": {"r²SCAN+rVV10": 0.74, "rev-vdW-DF2": 0.8, "PBE0-D3(BJ)": 0.77, "r²SCAN": 0.77}, "r²SCAN+rVV10's_medians_with_the_gas's_zero-point_energy_eV": {"permeation": 0.31, "diffusion": 0.7}, "rough_permeability": {"about": "By transition-state theory at each cell's highest top alone: (kT/h) × (q_top/q_gas) × exp(−E/kT) × L²/(3V) ÷ RT. E is the barrier to permeation with no zero-point energy, L the path's repeat and V the cell's volume. q_top is the partition function of the gas's vibrations there, less the lowest, and q_gas the free ideal gas's in a unit volume, both from the bottoms of their wells. Every method takes r²SCAN+rVV10's vibrations. For a dilute gas, the flux through a film is this times the difference in pressure, divided by the thickness. It leaves out other paths and tops, tunnelling, the film's own motion and any change in the film on heating. It's therefore uncertain by a power of ten at best, and by many where the barrier is high, the film is cold or the cells differ. At 25 °C the median cell's lowest site would be half full at about 1e5 Pa, above which the gas isn't dilute and this may not hold.", "median_log10_of_mol_per_m_s_Pa": {"25 °C": {"r²SCAN+rVV10": -19.9, "rev-vdW-DF2": -22.0, "PBE0-D3(BJ)": -21.3, "r²SCAN": -23.7}, "200 °C": {"r²SCAN+rVV10": -17.9, "rev-vdW-DF2": -19.2, "PBE0-D3(BJ)": -18.8, "r²SCAN": -20.4}, "400 °C": {"r²SCAN+rVV10": -16.9, "rev-vdW-DF2": -17.8, "PBE0-D3(BJ)": -17.5, "r²SCAN": -18.6}}, "r²SCAN+rVV10's_in_each_cell": {"25 °C": [-18.0, -14.2, -22.0, -19.9, -21.9], "200 °C": [-17.0, -14.3, -19.4, -17.9, -19.5], "400 °C": [-16.4, -14.3, -18.0, -16.9, -18.2]}}, "by_cell": {"cell 1": {"search": "The potential tried 73 windows and relaxed 89 hops among 91 sites, in 45,954 force calls. The path repeats after 12.1 Å. DFT was run at 5 of its 11 tops, and at 11 of rival paths.", "highest_top": {"energy_above_the_free_gas_eV": {"r²SCAN+rVV10": 0.08, "rev-vdW-DF2": 0.23, "PBE0-D3(BJ)": 0.13, "r²SCAN": 0.31}, "r²SCAN+rVV10": {"it_is": "the highest of a few structures that were relaxed across the path, as no saddle converged near the proposed one", "zero-point_energy_above_the_free_gas's_eV": 0.09, "gas's_wavenumbers_per_cm": [160, 240, 300, 340, 380, 1050, 1630, 1690, 3460, 3580, 3600], "gas's_bonds_Å": [1.014, 1.015, 1.019], "nearest_contacts_Å": "H···O 1.85, H···H 1.94, H···O 2.21, H···H 2.26, H···C 2.43, N···H 2.56", "gas's_Bader_charge": 0.0, "from_its_centre_to_the_untouched_film's_nearest_atom_Å": 2.13, "film's_largest_move_Å": "H 0.72", "film's_strain_energy_eV": 0.18, "film's_bonds_changed": "none", "gas's_atoms_from_its_centre_Å": "N -0.01 0.07 0.00; H -0.84 -0.51 0.15; H 0.36 -0.20 -0.90; H 0.68 -0.20 0.70", "film's_atoms_within_4_Å_of_that_centre": "H -0.85 0.66 2.13; H -1.27 -1.04 1.97; H 0.17 2.57 0.50; O 1.26 -0.42 -2.50; C -1.57 -0.11 2.43; H 1.18 -2.73 -0.13; O 2.61 1.20 -0.85; O -2.75 -1.33 -0.61; O -2.44 1.12 -1.66; H -2.54 0.18 2.01; H -1.50 -1.28 -2.66; C 1.11 3.11 0.66; Si 2.72 0.11 -2.03; H 1.56 2.75 1.60; Si 2.22 2.79 -0.75; Si -3.49 -0.01 -1.18; H 1.76 -2.12 2.46; Si 0.30 -0.03 -3.76; C 1.71 -3.34 -0.86; H -1.49 -3.27 1.54; H 1.15 -3.30 -1.80; H -0.68 3.06 2.46; O 3.52 -1.17 -1.49"}}, "barrier_to_diffusion_eV": {"r²SCAN+rVV10": 0.54, "rev-vdW-DF2": 0.65, "PBE0-D3(BJ)": 0.57, "r²SCAN": 0.58}}, "cell 2": {"search": "The potential tried 74 windows and relaxed 73 hops among 70 sites, in 37,892 force calls. The path repeats after 12.1 Å. DFT was run at 4 of its 6 tops, and at 12 of rival paths.", "highest_top": {"energy_above_the_free_gas_eV": {"r²SCAN+rVV10": -0.09, "rev-vdW-DF2": -0.01, "PBE0-D3(BJ)": -0.08, "r²SCAN": 0.06}, "r²SCAN+rVV10": {"zero-point_energy_above_the_free_gas's_eV": 0.06, "gas's_wavenumbers_per_cm": [100, 160, 190, 240, 300, 1060, 1640, 1640, 3450, 3570, 3580], "gas's_bonds_Å": [1.017, 1.018, 1.019], "nearest_contacts_Å": "N···H 2.20, H···H 2.24, H···H 2.27, H···H 2.31, H···H 2.32, H···H 2.41", "gas's_Bader_charge": 0.02, "from_its_centre_to_the_untouched_film's_nearest_atom_Å": 1.92, "film's_largest_move_Å": "H 0.60", "film's_strain_energy_eV": 0.07, "film's_bonds_changed": "none", "gas's_atoms_from_its_centre_Å": "N 0.04 -0.05 0.02; H -0.92 -0.08 0.36; H 0.42 0.84 0.32; H -0.01 -0.02 -0.99", "film's_atoms_within_4_Å_of_that_centre": "H 0.06 -1.85 1.29; H -1.06 2.26 -0.66; H 1.95 0.76 -1.73; H 0.62 1.88 -2.12; H -0.97 -0.22 2.76; H -1.79 1.21 2.09; C 1.50 1.36 -2.53; C -0.30 -2.77 1.76; H -2.76 1.78 -0.51; C -2.08 2.50 -0.97; C -1.67 0.59 2.98; H 1.16 0.67 -3.31; H -1.39 -2.75 1.81; H 0.94 -2.11 -2.74; H 3.45 0.73 1.13; H -2.15 2.39 -2.05; H 0.08 -2.83 2.78"}}, "barrier_to_diffusion_eV": {"r²SCAN+rVV10": 0.29, "rev-vdW-DF2": 0.32, "PBE0-D3(BJ)": 0.27, "r²SCAN": 0.22}, "the_step_across_that_top_in_r²SCAN+rVV10": {"gas's_move_Å": 6.0, "film's_largest_move_Å": 0.1, "smallest_ring_found_that_the_gas_passes_through": "our search found none, but can miss a large one", "top_above_the_minima_on_its_two_sides,_at_the_relaxations'_settings_eV": [0.32, 0.31]}}, "cell 3": {"search": "The potential tried 70 windows and relaxed 69 hops among 102 sites, in 54,110 force calls. The path repeats after 11.7 Å. DFT was run at 2 of its 6 tops, and at 8 of rival paths.", "highest_top": {"energy_above_the_free_gas_eV": {"r²SCAN+rVV10": 0.33, "rev-vdW-DF2": 0.39, "PBE0-D3(BJ)": 0.36, "r²SCAN": 0.52}, "r²SCAN+rVV10": {"it_is": "a converged saddle", "zero-point_energy_above_the_free_gas's_eV": 0.08, "gas's_wavenumbers_per_cm": [130, 190, 240, 330, 480, 1060, 1620, 1650, 3440, 3560, 3590], "gas's_bonds_Å": [1.016, 1.019, 1.019], "nearest_contacts_Å": "H···O 2.10, H···H 2.12, N···H 2.21, H···H 2.39, H···H 2.47, H···C 2.58", "gas's_Bader_charge": 0.03, "from_its_centre_to_the_untouched_film's_nearest_atom_Å": 1.25, "film's_largest_move_Å": "H 1.47", "film's_strain_energy_eV": 0.52, "film's_bonds_changed": "none", "gas's_atoms_from_its_centre_Å": "N 0.05 0.05 0.01; H 0.15 -0.68 0.71; H -0.90 0.41 0.09; H 0.11 -0.39 -0.91", "film's_atoms_within_4_Å_of_that_centre": "H 0.22 2.01 -0.98; H -1.13 -2.23 0.03; H -1.02 1.48 -2.13; H 1.43 2.31 0.81; O 1.38 -0.63 2.41; C -0.28 2.26 -1.92; O 3.05 -0.27 0.44; C -1.79 -2.38 0.89; Si 2.54 0.36 1.84; H -1.18 -2.34 1.80; C 2.05 2.12 1.68; O 2.16 -2.52 -0.85; H -1.64 -0.85 -2.90; O -2.95 0.14 1.94; H 0.47 2.22 -2.72; Si -3.19 -1.18 1.00; O -3.69 -0.56 -0.40; Si 3.41 -1.49 -0.54; H -2.17 -2.35 -2.12; H 1.51 2.44 2.58; H 3.08 -0.10 -2.44; H -1.02 3.10 2.27"}}, "barrier_to_diffusion_eV": {"r²SCAN+rVV10": 0.77, "rev-vdW-DF2": 0.8, "PBE0-D3(BJ)": 0.77, "r²SCAN": 0.77}, "the_step_across_that_top_in_r²SCAN+rVV10": {"gas's_move_Å": 5.5, "film's_largest_move_Å": 1.5, "smallest_ring_found_that_the_gas_passes_through": "our search found none, but can miss a large one", "top_above_the_minima_on_its_two_sides,_at_the_relaxations'_settings_eV": [0.22, 0.75]}}, "cell 4": {"search": "The potential tried 71 windows and relaxed 69 hops among 119 sites, in 54,128 force calls. The path repeats after 16.9 Å. DFT was run at 2 of its 9 tops, and at 6 of rival paths.", "highest_top": {"energy_above_the_free_gas_eV": {"r²SCAN+rVV10": 0.23, "rev-vdW-DF2": 0.36, "PBE0-D3(BJ)": 0.32, "r²SCAN": 0.46}, "r²SCAN+rVV10": {"it_is": "the highest of a few structures that were relaxed across the path, as no saddle converged near the proposed one", "zero-point_energy_above_the_free_gas's_eV": 0.08, "gas's_wavenumbers_per_cm": [140, 180, 210, 320, 360, 1090, 1640, 1650, 3470, 3580, 3590], "gas's_bonds_Å": [1.017, 1.017, 1.018], "nearest_contacts_Å": "H···H 2.08, H···H 2.19, H···H 2.35, H···H 2.36, H···H 2.37, H···O 2.48", "gas's_Bader_charge": 0.01, "from_its_centre_to_the_untouched_film's_nearest_atom_Å": 1.11, "film's_largest_move_Å": "H 1.82", "film's_strain_energy_eV": 0.53, "film's_bonds_changed": "none", "gas's_atoms_from_its_centre_Å": "N 0.04 0.04 0.04; H 0.49 -0.86 -0.14; H -0.87 -0.17 0.45; H -0.16 0.45 -0.87", "film's_atoms_within_4_Å_of_that_centre": "H 0.56 -0.61 -2.51; H 2.01 0.06 -1.72; H -0.99 2.47 -0.01; H -1.81 1.61 1.31; C -1.11 2.42 1.08; Si 0.46 2.19 2.01; O 0.59 0.82 2.88; C 1.54 -0.16 -2.68; O -0.94 -1.29 2.66; O -0.10 -3.11 0.95; H 2.22 -2.21 -1.04; O 1.88 2.43 1.26; O -2.50 -2.13 0.75; Si -1.36 -2.57 1.79; O -3.35 -0.10 -0.67; Si 0.06 -0.49 3.63; H 0.95 -3.06 -1.95; C 1.76 -3.18 -1.22; H 2.15 -0.92 -3.18; H -1.58 3.36 1.41"}}, "barrier_to_diffusion_eV": {"r²SCAN+rVV10": 0.77, "rev-vdW-DF2": 0.87, "PBE0-D3(BJ)": 0.82, "r²SCAN": 0.78}, "the_step_across_that_top_in_r²SCAN+rVV10": {"gas's_move_Å": 2.5, "film's_largest_move_Å": 1.9, "smallest_ring_found_that_the_gas_passes_through": "Si₁₃O₁₃", "top_above_the_minima_on_its_two_sides,_at_the_relaxations'_settings_eV": [0.01, 0.55]}}, "cell 5": {"search": "The potential tried 72 windows and relaxed 116 hops among 113 sites, in 67,882 force calls. The path repeats after 11.5 Å. DFT was run at 4 of its 8 tops, and at 12 of rival paths. It found a dip beside the highest, and so searched on beyond that.", "highest_top": {"energy_above_the_free_gas_eV": {"r²SCAN+rVV10": 0.29, "rev-vdW-DF2": 0.4, "PBE0-D3(BJ)": 0.37, "r²SCAN": 0.54}, "r²SCAN+rVV10": {"it_is": "a converged saddle", "zero-point_energy_above_the_free_gas's_eV": 0.1, "gas's_wavenumbers_per_cm": [220, 230, 270, 410, 450, 1040, 1620, 1650, 3470, 3590, 3620], "gas's_bonds_Å": [1.014, 1.016, 1.018], "nearest_contacts_Å": "H···O 2.10, H···H 2.20, H···H 2.32, H···O 2.40, H···O 2.48, H···O 2.57", "gas's_Bader_charge": 0.02, "from_its_centre_to_the_untouched_film's_nearest_atom_Å": 0.9, "film's_largest_move_Å": "H 1.76", "film's_strain_energy_eV": 0.61, "film's_bonds_changed": "none", "gas's_atoms_from_its_centre_Å": "N 0.04 0.03 0.04; H 0.52 -0.38 -0.75; H -0.41 -0.71 0.56; H -0.68 0.65 -0.33", "film's_atoms_within_4_Å_of_that_centre": "H 0.91 2.20 -0.97; H 2.22 1.02 -0.94; C 1.86 1.95 -0.49; Si 1.67 1.71 1.34; O -2.13 0.87 1.68; O 0.25 1.95 2.08; O 1.20 -2.68 -0.68; O -0.77 -2.70 1.14; O 2.38 0.35 1.92; O -2.95 -1.38 0.55; Si -3.28 0.17 0.81; Si -1.26 1.86 2.63; Si 0.64 -3.36 0.68; O 2.13 -1.10 -2.63; O -3.40 0.88 -0.66; Si 1.29 -2.45 -2.28; Si -2.26 -2.84 0.47; O -0.22 -2.30 -2.85; H 2.57 2.73 -0.76; O -1.98 -3.25 -1.08"}}, "barrier_to_diffusion_eV": {"r²SCAN+rVV10": 0.74, "rev-vdW-DF2": 0.81, "PBE0-D3(BJ)": 0.79, "r²SCAN": 0.79}, "the_step_across_that_top_in_r²SCAN+rVV10": {"gas's_move_Å": 3.2, "film's_largest_move_Å": 1.4, "smallest_ring_found_that_the_gas_passes_through": "Si₁₀O₁₀", "top_above_the_minima_on_its_two_sides,_at_the_relaxations'_settings_eV": [0.12, 0.65]}}}, "notes_on_the_results": {"doubts": ["The relaxations from the two sides of cell 1's highest top ended in about the same place, so DFT hasn't shown what it joins.", "The search in cell 1 stopped at its limit, so a lower path is more likely to have been missed there.", "The search in cell 3 stopped at its limit, so a lower path is more likely to have been missed there.", "The search in cell 4 stopped at its limit, so a lower path is more likely to have been missed there.", "The search in cell 5 stopped at its limit, so a lower path is more likely to have been missed there."]}, "run_times": ["r²SCAN+rVV10 relaxation and vibrations of the free gas, in VASP (4 atoms): 650 s on 16 vCPUs (Intel Xeon).", "single points in r²SCAN+rVV10, then rev-vdW-DF2, then r²SCAN, then PBE0-D3(BJ), in VASP, 16 runs (4 to 129 atoms): 165 to 1,964 s each on 16 vCPUs (AMD EPYC, Intel Xeon).", "r²SCAN+rVV10 relaxation of the film alone, in VASP, 12 runs (125 atoms): 247 to 966 s each on 16 vCPUs (AMD EPYC, Intel Xeon).", "the search for sites and paths with the learned potential PET-MAD-S 1.6, 5 runs (129 atoms): 6,703 to 11,695 s each on 16 vCPUs (AMD EPYC).", "r²SCAN+rVV10 relaxation of the gas at a site, in VASP, 20 runs (129 atoms): 154 to 721 s each on 16 vCPUs (AMD EPYC, Intel Xeon).", "r²SCAN+rVV10 search for the saddle at a top, in VASP, 67 runs (129 atoms): 326 to 2,773 s each on 16 vCPUs (AMD EPYC, Intel Xeon).", "r²SCAN+rVV10 relaxations from both sides of the highest top, in VASP, 5 runs (129 atoms): 1,010 to 1,895 s each on 16 vCPUs (AMD EPYC, Intel Xeon).", "single points in r²SCAN+rVV10, in VASP, 10 runs (125 atoms): 259 to 378 s each on 16 vCPUs (AMD EPYC, Intel Xeon).", "r²SCAN+rVV10 vibrations of the gas in the held film, in VASP, 10 runs (129 atoms): 942 to 1,900 s each on 16 vCPUs (AMD EPYC, Intel Xeon)."]}